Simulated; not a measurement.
{"formula": "Y2FeB6", "space_group": "Pbam", "property": "optical response and colour of a metal", "method": {"name": "r²SCAN", "program": "dft", "known_error": "In our tests on 21 metals, its reflectance near 633 nm missed the measured one by 4 percentage points in the median, but by 19 to 28 in copper, TiN and AuAl₂, and in an earlier test by 38 in VN."}, "notes": ["The spectrum is that of independent particles, without local fields or spin–orbit coupling. The free electrons' damping isn't calculated, but taken as 0.1 eV. The transitions between bands are smeared by 0.1 eV, and their lifetimes, which would smooth peaks and dips, are left out.", "A reflectance is a flat surface's at normal incidence, and the colour is that of its mirror reflection in daylight. They and ε are means over polarisations. The film is free-standing and has that mean ε, and the sunlight is AM1.5G. The sphere is far smaller than the wavelength, and a value for a range is a mean over photon energy.", "The lowest plasmon is taken as the first energy at which ε₁ rises through zero with an ε₂ under 2, or under 5 if that zero is sharp. The strongest peak of energy loss can lie far higher. Over 8 eV ε₁ often grazes zero, so the plasmon can be many eV wide, and another zero could have counted. Its energy hasn't been tested against measurement.", "The remaining notes are on the crystal's structure and ground state.", "r²SCAN puts the magnetic metals Cr, Fe and Co too low in energy beside many of their compounds, so one that has been made can seem unstable, most of all where that element is among its competing phases."], "values": {"unscreened_plasma_energy_of_free_electrons_eV": 1.57, "least_unscreened_plasma_energy_over_polarisations_eV": 1.41, "polarisation_of_plasmon_and_onset": "along a", "lowest_plasmon_eV": 19.29, "interband_onset_eV": null, "reflectance_percent": {"450 nm": 45, "550 nm": 46, "633 nm": 48, "650 nm": 48}, "permittivity_at_633_nm": {"ε1": 8.5, "ε2": 18}, "interband_ε2": {"0.5 eV": 10, "0.75 eV": 15, "1 eV": 17, "1.25 eV": 18, "1.5 eV": 19, "2 eV": 17, "3 eV": 15, "5 eV": 8.3}, "colour_CIELAB": {"L*": 73, "a*": 0, "b*": 2, "C*": 2}, "sunlight_absorbed_by_an_opaque_piece_percent": 53, "daylight_through_a_10_nm_film_percent": 26, "width_of_hyperbolic_range_eV": 0.0, "absorption_of_a_small_sphere_in_water_um2_per_um3": {"400 to 700 nm": 13, "700 to 1350 nm": 3.6}, "mean_interband_ε2_from_800_to_2500_nm": 16}, "structure": {"cell": {"a": 9.106, "b": 11.454, "c": 3.554}, "sites": [["Y", "4g", 0.0566, 0.1288, 0], ["Y", "4g", 0.175, 0.4143, 0], ["Fe", "4g", 0.1386, 0.6791, 0], ["B", "4h", 0.0128, 0.2881, 0.5], ["B", "4h", 0.0545, 0.5685, 0.5], ["B", "4h", 0.1128, 0.9689, 0.5], ["B", "4h", 0.1333, 0.8133, 0.5], ["B", "4h", 0.211, 0.2328, 0.5], ["B", "4h", 0.2454, 0.5815, 0.5]], "relaxed_in": "r²SCAN", "starting_structure": "a calculated one from the Open Quantum Materials Database"}, "ground_state": {"method": "r²SCAN", "program": "dft", "energy_above_hull_meV_per_atom": 8, "magnetic_order": "none"}, "notes_on_the_results": {"notes": ["The free electrons' plasma energy is 1.57 eV (1.7 along a, 1.6 along b and 1.4 along c). The plasmon is given for light polarised along a, where the crystal conducts best. That polarisation's ε₁ first rises through zero at 0.34 eV, but with an ε₂ of 24 that is too damped to count as a plasmon. The lowest zero that is sharp, or has little loss, is the plasmon at 19.29 eV.", "Up to 8 eV, the mean ε₂ of the transitions between bands has a local peak of 20 at 1.6 eV. For light polarised along a, the ε₂ of the transitions between bands is already over 1 at 0.3 eV, the lowest energy that is looked at, so no onset is given. A clear window, in which it stays under 1 just above the plasmon, is looked for only where the plasmon lies under 5 eV.", "At 633 nm, depending on the polarisation, it reflects 47% along a, 50% along b and 47% along c, a contrast of 3 points.", "The absorption of a small sphere of it in water has no strong, clear peak between 0.5 and 5 eV, but rises to 45 μm² per μm³ by 5 eV. The sphere's plasmon needs ε₁ near −3.5 and a small ε₂.", "From 3.86 eV to 4.91 eV, ε₁ is negative for one polarisation and positive for another, and that is the widest of several such stretches. But to count as hyperbolic it has to be larger in size than ε₂ in both, and no such range is 0.05 eV wide. Within that stretch it comes nearest at 4.12 eV, where ε is 3.3 + 9.0i along a, 4.5 + 8.2i along b and −1.7 + 12i along c."]}, "run_times": {"this_property": ["r²SCAN single point with independent-particle optics (36 atoms, 162 k-points, 298 bands, k·p interpolation between the k-points): 2.0 min on 16 vCPUs (Intel Xeon)."]}}